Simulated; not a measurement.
{"material": "ZrSSe on MoTe₂", "family": "stacked monolayers of transition-metal dichalcogenides", "design": {"first": "MoTe2", "second": "ZrSSe"}, "what": "The band offsets of one monolayer on another. The barrier for an electron is the second sheet's conduction edge less the first's, and for a hole the first's valence edge less the second's. Where a sheet's two faces are of different elements, the one named last faces the other sheet. A polar sheet's free structure may be given either way up. No sheet's stability was tested. Structures are Cartesian, in Å.", "method": "Each free sheet is relaxed in r²SCAN+rVV10 within its structure type, after a rough relaxation in PBEsol. Its band edges against the vacuum are HSE06's, with r²SCAN's shift by spin–orbit coupling. A slightly strained common cell, relaxed in r²SCAN+rVV10, adds the dipole that joining makes. It stands for a twisted or incommensurate stack, on which the spacing and binding depend. The sheets' mixing of states and screening of each other are left out, as are excitons, and an alloy is one ordered cell. All is in VASP, without spin polarisation.", "check_against_measurements": {"summary": "Five measured barriers for electrons, all between dichalcogenides of Mo, W or Pt, were missed by 0.07 eV on average, and the difference between two that share a sheet by 0.13 eV, against 0.29 for predicting no change. Three are differences of excitons' energies that neglect their binding, so are probably too small (Baranowski 2017, Catanzaro 2023, Zhao 2024), one is converted from a valence offset (Li 2021, with Goryca 2019's gaps), and the only one from tunnelling spectra was missed by 0.26 eV (Zhang 2025). No polar sheet, no sheet of Zr, Hf or Pd, and no gap or binding energy was checked.", "properties": {"barrier for electrons": {"bar": "missed, with only five measured junctions and four independent changes, where it asks for six of each (their error in a change was 0.13 eV, against 0.29 for predicting none)", "least_change_taken_as_resolved": "0.3 eV"}}, "failed": {"barrier for holes": "an error in a change of 1.12 eV, against a bar of 0.35 and 1.07 for predicting no change, mostly through three doubtful measurements among nine"}}, "caution": "Some of these results are doubtful; see the notes after them.", "first": {"name": "MoTe2", "formula": "MoTe2", "structure_type": "trigonal prisms, like MoS₂", "edges_against_the_facing_vacuum_eV": {"r2SCAN": {"valence": -5.036, "conduction": -3.867}, "HSE06": {"valence": -5.216, "conduction": -3.713}, "HSE06_with_spin_orbit_shift": {"valence": -5.084, "conduction": -3.716}}, "edges_in_this_cell's_zone": ["K", "K"], "gap_eV": 1.367, "least_direct_gap_eV": 1.367, "vacuum_rise_from_far_to_facing_side_eV": 0.0, "before_relaxing": {"symbols": ["Te", "Mo", "Te"], "cell": [[3.5894, 0.0, 0.0], [-1.7947, 3.108512, 0.0], [0.0, 0.0, 17.58497]], "positions": [[0.0, 2.072341, 7.0], [0.0, 0.0, 8.792485], [0.0, 2.072341, 10.58497]]}, "relaxed": {"symbols": ["Te", "Mo", "Te"], "cell": [[3.542262, 0.0, 0.0], [-1.771131, 3.067689, 0.0], [0.0, 0.0, 17.591053]], "positions": [[-0.0, 2.045126, 7.0], [-0.0, 0.0, 8.795526], [-0.0, 2.045126, 10.591053]]}}, "second": {"name": "ZrSSe", "formula": "ZrSeS", "structure_type": "octahedra, like CdI₂", "edges_against_the_facing_vacuum_eV": {"r2SCAN": {"valence": -6.253, "conduction": -5.174}, "HSE06": {"valence": -6.505, "conduction": -5.016}, "HSE06_with_spin_orbit_shift": {"valence": -6.389, "conduction": -5.012}}, "edges_in_this_cell's_zone": ["Γ", "M"], "gap_eV": 1.376, "least_direct_gap_eV": 1.981, "vacuum_rise_from_far_to_facing_side_eV": 0.084, "before_relaxing": {"symbols": ["S", "Zr", "Se"], "cell": [[3.6751, 0.0, 0.0], [-1.83755, 3.18273, 0.0], [0.0, 0.0, 17.151943]], "positions": [[-0.0, 2.12182, 7.0], [0.0, 0.0, 8.450097], [1.83755, 1.06091, 10.151943]]}, "relaxed": {"symbols": ["S", "Zr", "Se"], "cell": [[3.73564, 0.0, 0.0], [-1.86782, 3.235159, 0.0], [0.0, 0.0, 17.006284]], "positions": [[-0.0, 2.156773, 7.0], [-0.0, 0.0, 8.38677], [1.86782, 1.078386, 10.006284]]}}, "alignment": "type II, with electrons in ZrSSe and holes in MoTe₂, 0.28 eV apart", "barriers_from_first_into_second_eV": {"electron": -1.088, "hole": 1.097}, "stack": {"principal_strains": [[0.0066, 0.0066], [-0.0065, -0.0065]], "spacing_A": 3.621, "rigid_binding_meV_per_A2": 15.88, "rise_of_second_sheet_by_the_dipole_eV": 0.208, "before_relaxing": {"symbols": ["Te", "Mo", "Te", "Te", "Mo", "Te", "Te", "Mo", "Te", "Te", "Mo", "Te", "Te", "Mo", "Te", "Te", "Mo", "Te", "Te", "Mo", "Te", "Te", "Mo", "Te", "Te", "Mo", "Te", "Te", "Mo", "Te", "Te", "Mo", "Te", "Te", "Mo", "Te", "Te", "Mo", "Te", "S", "Zr", "Se", "S", "Zr", "Se", "S", "Zr", "Se", "S", "Zr", "Se", "S", "Zr", "Se", "S", "Zr", "Se", "S", "Zr", "Se", "S", "Zr", "Se", "S", "Zr", "Se", "S", "Zr", "Se", "S", "Zr", "Se", "S", "Zr", "Se"], "cell": [[12.856499, 0.0, 0.0], [-6.42825, 11.134055, 0.0], [0.0, 0.0, 24.026337]], "positions": [[-1.483443, 8.850146, 7.0], [-2.966885, 10.277589, 8.795526], [-1.483443, 8.850146, 10.591053], [1.977923, 7.99368, 7.0], [0.49448, 9.421123, 8.795526], [1.977923, 7.99368, 10.591053], [5.439288, 7.137215, 7.0], [3.955846, 8.564657, 8.795526], [5.439288, 7.137215, 10.591053], [8.900653, 6.280749, 7.0], [7.417211, 7.708192, 8.795526], [8.900653, 6.280749, 10.591053], [-0.494481, 5.424283, 7.0], [-1.977923, 6.851726, 8.795526], [-0.494481, 5.424283, 10.591053], [2.966884, 4.567817, 7.0], [1.483442, 5.99526, 8.795526], [2.966884, 4.567817, 10.591053], [6.428249, 3.711352, 7.0], [4.944807, 5.138794, 8.795526], [6.428249, 3.711352, 10.591053], [9.889615, 2.854886, 7.0], [8.406172, 4.282329, 8.795526], [9.889615, 2.854886, 10.591053], [0.494481, 1.99842, 7.0], [-0.988962, 3.425863, 8.795526], [0.494481, 1.99842, 10.591053], [3.955846, 1.141954, 7.0], [2.472404, 2.569397, 8.795526], [3.955846, 1.141954, 10.591053], [7.417211, 0.285489, 7.0], [5.933769, 1.712931, 8.795526], [7.417211, 0.285489, 10.591053], [4.450326, 10.563078, 7.0], [9.395134, 0.856466, 8.795526], [4.450326, 10.563078, 10.591053], [-4.944808, 9.706612, 7.0], [0.0, 0.0, 8.795526], [-4.944808, 9.706612, 10.591053], [8.880999, 0.17, 17.026337], [9.952374, 2.025676, 15.639567], [7.809625, 2.025676, 14.020053], [5.666874, 5.737027, 17.026337], [6.738249, 7.592703, 15.639567], [4.5955, 7.592703, 14.020053], [5.666874, 2.025675, 17.026337], [6.738249, 3.881352, 15.639567], [4.5955, 3.881352, 14.020053], [-0.761375, 9.448379, 17.026337], [6.73825, 0.17, 15.639567], [4.5955, 0.17, 14.020053], [2.452749, 7.592703, 17.026337], [3.524124, 9.448379, 15.639567], [1.381375, 9.448379, 14.020053], [2.45275, 3.881351, 17.026337], [3.524125, 5.737027, 15.639567], [1.381375, 5.737028, 14.020053], [2.45275, 0.17, 17.026337], [3.524125, 2.025676, 15.639567], [1.381375, 2.025676, 14.020053], [-0.761375, 5.737027, 17.026337], [0.31, 7.592703, 15.639567], [-1.83275, 7.592703, 14.020053], [-0.761375, 2.025675, 17.026337], [0.31, 3.881352, 15.639567], [-1.83275, 3.881352, 14.020053], [5.666874, 9.448379, 17.026337], [0.31, 0.17, 15.639567], [11.023749, 0.17, 14.020053], [-3.9755, 7.592703, 17.026337], [-2.904125, 9.448379, 15.639567], [-5.046875, 9.448379, 14.020053], [8.880999, 3.881351, 17.026337], [-2.904125, 5.737027, 15.639567], [7.809624, 5.737028, 14.020053]]}, "relaxed": {"symbols": ["Te", "Mo", "Te", "Te", "Mo", "Te", "Te", "Mo", "Te", "Te", "Mo", "Te", "Te", "Mo", "Te", "Te", "Mo", "Te", "Te", "Mo", "Te", "Te", "Mo", "Te", "Te", "Mo", "Te", "Te", "Mo", "Te", "Te", "Mo", "Te", "Te", "Mo", "Te", "Te", "Mo", "Te", "S", "Zr", "Se", "S", "Zr", "Se", "S", "Zr", "Se", "S", "Zr", "Se", "S", "Zr", "Se", "S", "Zr", "Se", "S", "Zr", "Se", "S", "Zr", "Se", "S", "Zr", "Se", "S", "Zr", "Se", "S", "Zr", "Se", "S", "Zr", "Se"], "cell": [[12.856499, 0.0, 0.0], [-6.42825, 11.134055, 0.0], [0.0, 0.0, 24.223999]], "positions": [[-1.483558, 8.850152, 7.000331], [-2.965623, 10.278983, 8.786175], [-1.481429, 8.853463, 10.576176], [1.977616, 7.993655, 7.000433], [0.495753, 9.4212, 8.787878], [1.978833, 7.990289, 10.578868], [5.439048, 7.137065, 7.000062], [3.955736, 8.562322, 8.786424], [5.442141, 7.134742, 10.571182], [8.900421, 6.280687, 7.00024], [7.418071, 7.707684, 8.785931], [8.904791, 6.282986, 10.574848], [-0.494666, 5.424352, 7.000483], [-1.976974, 6.853089, 8.787445], [-0.495351, 5.425462, 10.58046], [2.966706, 4.567696, 7.000373], [1.482813, 5.994578, 8.787854], [2.964558, 4.567901, 10.579141], [6.428054, 3.711287, 7.000628], [4.94454, 5.136902, 8.787899], [6.429002, 3.711672, 10.579129], [9.889311, 2.854927, 7.000258], [8.405677, 4.282641, 8.788345], [9.888423, 2.853862, 10.576974], [0.493944, 1.998453, 7.000229], [-0.991194, 3.427083, 8.787283], [0.48906, 1.999476, 10.571017], [3.95566, 1.141982, 7.000149], [2.470816, 2.569874, 8.787085], [3.953046, 1.145184, 10.5734], [7.416992, 0.28561, 7.000355], [5.934056, 1.713289, 8.788515], [7.416534, 0.283951, 10.578535], [4.450073, 10.562865, 7.000167], [9.394155, 0.856338, 8.787591], [4.448818, 10.558074, 10.568929], [-4.944913, 9.706779, 7.0], [-0.001377, 0.000185, 8.785428], [-4.943724, 9.708559, 10.564123], [8.879904, 0.170097, 17.223478], [9.953855, 2.025225, 15.825424], [7.809524, 2.026656, 14.191505], [5.666916, 5.736625, 17.223428], [6.738607, 7.593373, 15.823121], [4.59112, 7.594989, 14.198707], [5.668373, 2.025726, 17.221563], [6.738745, 3.882448, 15.827526], [4.595659, 3.881282, 14.19131], [-0.760859, 9.447744, 17.221331], [6.738257, 0.170118, 15.824938], [4.597273, 0.166677, 14.195552], [2.452584, 7.592533, 17.221917], [3.526457, 9.449166, 15.824678], [1.379546, 9.449523, 14.191466], [2.45413, 3.882997, 17.221286], [3.523419, 5.737346, 15.823502], [1.381372, 5.737726, 14.189129], [2.454212, 0.170406, 17.223999], [3.523973, 2.024057, 15.825094], [1.385707, 2.026611, 14.199819], [-0.760367, 5.736388, 17.223336], [0.310932, 7.592431, 15.823961], [-1.833657, 7.588678, 14.193898], [-0.759681, 2.026338, 17.222199], [0.310526, 3.881584, 15.824667], [-1.831056, 3.882248, 14.191855], [5.666478, 9.44857, 17.221905], [0.309819, 0.169566, 15.821203], [11.023603, 0.173918, 14.200973], [-3.973588, 7.590532, 17.222062], [-2.904383, 9.449544, 15.824081], [-5.0477, 9.445927, 14.206535], [8.882045, 3.880905, 17.221042], [-2.90506, 5.738613, 15.823747], [7.806195, 5.734644, 14.194882]]}}, "notes_on_the_results": {"warnings": ["Whatever its alignment is said to be, the junction has next to no gap, by HSE06's or r²SCAN's edges or at the k-points of the strained stack. Electrons can then cross between the sheets, which the stack's coarse k-mesh counts badly, so the dipole, the barriers and the type of alignment are unreliable."]}, "run_times": ["r²SCAN+rVV10 relaxation of a free sheet in VASP, on 9×9 k-points, 2 runs (3 atoms): 271 to 398 s each on 16 vCPUs (AMD EPYC, Intel Xeon).", "r²SCAN and HSE06 bands of a free sheet in VASP, on 18×18 k-points (3 atoms): 262 s on 16 vCPUs (Intel Xeon).", "r²SCAN bands of a free sheet with spin–orbit coupling in VASP, on 36×36 k-points (3 atoms): 440 s on 16 vCPUs (Intel Xeon).", "r²SCAN and HSE06 bands of a free sheet in VASP, on 12×12 k-points (3 atoms): 125 s on 16 vCPUs (Intel Xeon).", "r²SCAN bands of a free sheet with spin–orbit coupling in VASP, on 24×24 k-points (3 atoms): 272 s on 16 vCPUs (AMD EPYC).", "r²SCAN+rVV10 search for the stack's spacing in VASP, on 2×2 k-points (75 atoms): 2,139 s on 60 vCPUs (AMD EPYC).", "r²SCAN+rVV10 relaxation of the stack in VASP, on 2×2 k-points (75 atoms): 1,388 s on 60 vCPUs (AMD EPYC).", "r²SCAN+rVV10 energy and dipole of the stack in VASP, on 2×2 k-points (75 atoms): 1,072 s on 60 vCPUs (AMD EPYC).", "r²SCAN+rVV10 energy and dipole of the stack's lower sheet in VASP, on 2×2 k-points (39 atoms): 372 s on 60 vCPUs (Intel Xeon).", "r²SCAN+rVV10 energy and dipole of the stack's upper sheet in VASP, on 2×2 k-points (36 atoms): 617 s on 60 vCPUs (AMD EPYC)."]}